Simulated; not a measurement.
{"formula": "Fe9Co7", "space_group": "Pm-3m", "property": "phonon spectrum", "method": {"name": "harmonic phonons by finite displacements in r²SCAN", "program": "The DFT code for the forces and phonopy 4.13 for the interpolation, with our own scripts for the force constants and sums", "known_error": "In our tests on crystals that r²SCAN makes magnetic metals, the highest optical frequency at Γ, without any longitudinal shift, was typically 4% from the measured one and at worst 19% (12 crystals), but it gave a stable ferromagnet (hcp Co) a large imaginary mode in two programs."}, "notes": ["The force constants are from frozen waves at 4 distinct wavevectors, on a superlattice that is at least 11 Å across.", "The electrons are smeared by 0.15 eV, which weakens any anomaly that comes from the Fermi surface.", "The sums over the modes are given whether or not the crystal survives to each temperature, and leave out anharmonicity, thermal expansion, the electrons' part and the spins' part.", "The k-points can move a metal's low modes far: in our tests a denser mesh raised one by half in one metal, and made a large imaginary one real in another.", "An instability that the Fermi surface causes between the calculated wavevectors could be missed, as could a weak one to a uniform strain.", "The Debye temperature is that of a Debye spectrum with the same mean frequency, and can lie far from the usual one, which rests on the sound waves.", "The dispersion's lines are in the reciprocal axes of the conventional cell, and run from Γ up to the wave that doubles the primitive cell. A point with * is interpolated, which is least sure for the lowest branches, and can make a real mode imaginary.", "The remaining notes are on the crystal's structure and ground state.", "r²SCAN can give a metal moments that are too large, or that the real one lacks, and can choose the wrong order."], "structure": {"cell": {"a": 5.677}, "sites": [["Fe", "1a", 0, 0, 0], ["Fe", "8g", 0.2504, 0.2504, 0.2504], ["Co", "1b", 0.5, 0.5, 0.5], ["Co", "3c", 0, 0.5, 0.5], ["Co", "3d", 0.5, 0, 0]], "relaxed_in": "r²SCAN", "starting_structure": "a calculated one from the Materials Project"}, "values": {"has_imaginary_modes": false, "highest_frequency_cm-1": 323, "optical_frequencies_at_gamma_cm-1": [189, 189, 189, 189, 189, 189, 200, 200, 210, 210, 210, 212, 213, 213, 213, 217, 217, 217, 218, 218, 218, 219, 219, 219, 255, 255, 255, 261, 261, 261, 275, 275, 275, 283, 283, 283, 298, 304, 304, 314, 314, 314, 319, 319, 319], "frequencies_at_zone_boundary_cm-1": {"X": [120, 120, 121, 121, 170, 172, 202, 202, 202, 202, 206, 208, 208, 209, 210, 210, 210, 212, 212, 214, 214, 216, 216, 217, 217, 218, 232, 238, 242, 244, 268, 268, 271, 271, 294, 294, 295, 295, 297, 297, 304, 304, 305, 305, 307, 307, 313, 322], "M": [128, 128, 128, 129, 155, 155, 155, 158, 197, 197, 199, 202, 206, 206, 207, 209, 237, 239, 239, 240, 240, 241, 241, 241, 243, 244, 247, 247, 249, 249, 255, 255, 275, 277, 277, 277, 286, 286, 289, 294, 294, 294, 294, 295, 298, 299, 304, 304], "R": [174, 174, 174, 174, 174, 174, 175, 175, 176, 176, 176, 176, 176, 176, 177, 177, 240, 240, 240, 243, 243, 243, 244, 245, 259, 261, 261, 261, 261, 261, 261, 268, 281, 281, 281, 283, 283, 283, 283, 283, 283, 286, 286, 287, 287, 294, 294, 294]}, "dispersion_cm-1": {"(ζ, 0, 0)": {"ζ = 0": [0, 0, 0, 189, 189, 189, 189, 189, 189, 200, 200, 210, 210, 210, 212, 213, 213, 213, 217, 217, 217, 218, 218, 218, 219, 219, 219, 255, 255, 255, 261, 261, 261, 275, 275, 275, 283, 283, 283, 299, 304, 304, 314, 314, 314, 319, 319, 319], "ζ = 1/4*": [62, 62, 91, 173, 173, 192, 192, 195, 196, 197, 197, 203, 207, 211, 211, 213, 213, 213, 214, 215, 215, 216, 216, 220, 222, 237, 237, 237, 249, 249, 250, 257, 277, 277, 278, 278, 284, 284, 294, 302, 304, 309, 309, 311, 313, 314, 314, 321], "ζ = 1/2": [120, 120, 121, 121, 170, 172, 202, 202, 202, 202, 206, 208, 208, 209, 210, 210, 210, 212, 212, 214, 214, 216, 216, 217, 217, 218, 232, 238, 242, 244, 268, 268, 271, 271, 294, 294, 295, 295, 297, 297, 304, 304, 305, 305, 307, 307, 313, 322]}, "(ζ, ζ, 0)": {"ζ = 0": [0, 0, 0, 189, 189, 189, 189, 189, 189, 200, 200, 210, 210, 210, 212, 213, 213, 213, 217, 217, 217, 218, 218, 218, 219, 219, 219, 255, 255, 255, 261, 261, 261, 275, 275, 275, 283, 283, 283, 299, 304, 304, 314, 314, 314, 319, 319, 319], "ζ = 1/4*": [70, 85, 135, 167, 167, 173, 176, 177, 195, 196, 198, 199, 201, 203, 208, 217, 219, 221, 223, 224, 224, 224, 226, 226, 229, 243, 244, 247, 247, 253, 256, 256, 259, 275, 280, 282, 286, 290, 290, 300, 302, 304, 307, 307, 309, 310, 315, 316], "ζ = 1/2": [128, 128, 128, 129, 155, 155, 155, 158, 197, 197, 199, 202, 206, 206, 207, 209, 237, 239, 239, 240, 240, 241, 241, 241, 243, 244, 247, 247, 249, 249, 255, 255, 275, 277, 277, 277, 286, 286, 289, 294, 294, 294, 294, 295, 298, 299, 304, 304]}, "(ζ, ζ, ζ)": {"ζ = 0": [0, 0, 0, 189, 189, 189, 189, 189, 189, 200, 200, 210, 210, 210, 212, 213, 213, 213, 217, 217, 217, 218, 218, 218, 219, 219, 219, 255, 255, 255, 261, 261, 261, 275, 275, 275, 283, 283, 283, 299, 304, 304, 314, 314, 314, 319, 319, 319], "ζ = 1/4*": [93, 93, 162, 164, 164, 165, 181, 182, 182, 185, 185, 185, 204, 204, 208, 215, 215, 218, 222, 230, 230, 238, 238, 239, 239, 239, 242, 252, 255, 255, 259, 260, 260, 277, 277, 281, 285, 286, 286, 296, 296, 297, 304, 306, 306, 311, 311, 311], "ζ = 1/2": [174, 174, 174, 174, 174, 174, 175, 175, 176, 176, 176, 176, 176, 176, 177, 177, 240, 240, 240, 243, 243, 243, 244, 245, 259, 261, 261, 261, 261, 261, 261, 268, 281, 281, 281, 283, 283, 283, 283, 283, 283, 286, 286, 287, 287, 294, 294, 294]}}, "density_of_states": {"bin_width_cm-1": 20, "percent_of_modes": [0, 0, 0, 0, 1, 1, 2, 3, 5, 10, 15, 13, 11, 11, 13, 12, 0]}, "mean_frequency_cm-1": 235, "mean_frequency_by_element_cm-1": {"Fe": 238, "Co": 232}, "debye_temperature_of_the_mean_frequency_K": 451, "widest_gap_cm-1": 0, "zero_point_energy_meV_per_atom": 43.8, "vibrational_free_energy_meV_per_atom": {"50 K": 44, "100 K": 42, "200 K": 32, "298 K": 12, "600 K": -92, "1000 K": -287}, "vibrational_entropy_J_per_K_mol_atoms": {"50 K": 0.6, "100 K": 4.8, "200 K": 15.5, "298 K": 24.0, "600 K": 40.4, "1000 K": 52.9}, "isochoric_heat_capacity_J_per_K_mol_atoms": {"50 K": 2.2, "100 K": 10.7, "200 K": 19.6, "298 K": 22.3, "600 K": 24.3, "1000 K": 24.7}, "isochoric_specific_heat_at_298_K_J_per_g_K": 0.39, "mean_on_site_force_constant_N_per_m": {"Fe": 197, "Co": 196}, "rms_displacement_along_one_axis_at_298_K_Å": {"Fe": 0.058, "Co": 0.058}, "rms_displacement_along_one_axis_at_0_K_Å": {"Fe": 0.037, "Co": 0.037}}, "ground_state": {"method": "r²SCAN", "program": "dft", "energy_above_hull_meV_per_atom": 0, "magnetic_order": "ferromagnetic"}, "notes_on_the_results": {"notes": ["The zone's boundary is listed only where a wave doubles the cell. The softest mode there has 52% of its kinetic energy on Co and 48% on Fe, and moves the atoms mostly across the wavevector. Co moves furthest.", "The spectrum has no gap wider than 6 cm⁻¹.", "The forces are those of its calculated ferromagnetic order at 0 K."]}, "run_times": {"this_property": ["r²SCAN single point (16 atoms, 432 k-points, spin-polarised): 79 s on 4 vCPUs (Intel Xeon).", "r²SCAN single point, 17 runs (spin-polarised): from 76 s (16 atoms, 432 k-points) to 27 min (32 atoms, 216 k-points) on 16 vCPUs, summing to 2.8 h.", "phonopy, phonon spectrum and thermal properties from given force constants (16 atoms): 1 s on 4 vCPUs (Intel Xeon).", "phonopy, phonon density of states from given force constants (16 atoms): 1 s on 4 vCPUs (Intel Xeon).", "phonopy, phonon dispersion from given force constants (16 atoms): 1 s on 4 vCPUs (Intel Xeon).", "Together these used 44 vCPU-hours."]}}